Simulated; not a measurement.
{"formula": "VFeRh2", "space_group": "I4/mmm", "property": "magnetic ground state among collinear orders", "method": {"name": "r²SCAN", "program": "dft", "known_error": "On metals of V to Ni other than oxides and halides in our tests, it told rightly whether a magnet has a net moment or is an antiferromagnet in 82 of 96, made strong magnets' net moments 14% too large on average, and gave moments to 13 of 22 that have no magnetic order. Its competing phases and elements may have used any of our builds. Put on one zero, their energies agreed within 0.13 meV per atom in nine of ten, but about one magnetic run in fifty ended in another state."}, "notes": ["The moments are spins alone, and a site's is that within a sphere whose radius is about 0.4 of its atom's shortest bond.", "r²SCAN puts the magnetic metals Cr, Fe and Co too low in energy beside many of their compounds, so one that has been made can seem unstable, most of all where that element is among its competing phases.", "Plain r²SCAN's moments in the antiferromagnetic metals that we tested were about right where the measured ones are large, but 1 to 2 μB too high where those are about 2 μB or less. Plain r²SCAN also gives moments, small or large, to many metals that have no magnetic order."], "caution": "Some of these results are doubtful; see the notes after them.", "values": {"magnetic_order": "antiferromagnetic", "kind_of_order_is_decided_in_this_method": true, "net_moment_μB_per_formula_unit": 0.0, "site_moments_μB": {"V": [1.08, -1.08], "Fe": [3.19, -3.19]}, "list_of_orders": [{"order": "the ground state's order (spins opposed in none of the Fe–Fe pairs at 3.87 Å, all at 4.48 Å, all at 7.08 Å and none at 7.10 Å)", "energy_meV_per_magnetic_atom": -8.3}, {"order": "spins opposed in none of the Fe–Fe pairs at 3.87 Å, half at 4.48 Å, half at 7.08 Å and all at 7.10 Å", "energy_meV_per_magnetic_atom": -4.6}, {"order": "parallel spins on Fe with V opposed", "energy_meV_per_magnetic_atom": 0}, {"order": "spins opposed in all of the Fe–Fe pairs at 3.87 Å, half at 4.48 Å, half at 7.08 Å and all at 7.10 Å", "energy_meV_per_magnetic_atom": 23}]}, "structure": {"cell": {"a": 3.881, "c": 7.046}, "sites": [["V", "2a", 0, 0, 0], ["Fe", "2b", 0, 0, 0.5], ["Rh", "4d", 0, 0.5, 0.25]], "relaxed_in": "r²SCAN", "starting_structure": "a calculated one from the Alexandria database"}, "ground_state": {"method": "r²SCAN", "program": "dft", "energy_above_hull_meV_per_atom": 21}, "notes_on_the_results": {"notes": ["By their coarse meshes of k-points, the list's energies can be several meV off.", "Spins are opposed in all of the Fe–V pairs at 2.74 Å and in none at 3.52 Å. The spins form alternating (100) layers, 1.9 Å apart.", "This is the lowest state found from nine collinear starts. The list's distances and energies, per V or Fe atom, are from rougher runs with fewer k-points, on the structure relaxed from parallel spins. With the two compared states relaxed and with the full k-points, this state lies 9.4 meV per V or Fe atom below the state whose large Fe spins are parallel. The list leaves out further states, from +33 up."]}}